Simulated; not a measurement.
{"formula": "Sc2MgAu", "space_group": "P4/mmm", "property": "electric field gradients and quadrupole couplings", "method": {"name": "r²SCAN", "program": "dft", "known_error": "These runs use's own PAW data, which differ from the ground state's."}, "notes": ["The gradients are for atoms at rest. Vzz is the tensor's principal value of largest size. A coupling is the size of eQVzz/h, for the isotope's tabulated quadrupole moment Q (Stone, IAEA, INDC(NDS)-0833, 2021).", "Spin–orbit coupling is left out, which can move the gradients at and beside Au. In our tests it moved some heavy elements' by next to nothing, and Bi's in Bi₂Se₃ by over half."], "caution": "Some of these results are doubtful; see the notes after them.", "structure": {"cell": {"a": 4.765, "c": 3.584}, "sites": [["Sc", "2e", 0, 0.5, 0.5], ["Mg", "1a", 0, 0, 0], ["Au", "1c", 0.5, 0.5, 0]], "relaxed_in": "r²SCAN", "starting_structure": "a calculated one from the Alexandria database"}, "values": {"sites": {"Sc": {"Vzz_1e21_V_per_m2": -2.11, "asymmetry": 0.86, "isotope": "45Sc", "quadrupole_coupling_size_MHz": 11.2, "highest_NQR_line_MHz": 2.22}, "Mg": {"Vzz_1e21_V_per_m2": -1.23, "asymmetry": 0.0, "isotope": "25Mg", "quadrupole_coupling_size_MHz": 5.9, "highest_NQR_line_MHz": 1.77}, "Au": {"Vzz_1e21_V_per_m2": 20.3, "asymmetry": 0.0, "Vzz_axis": "along c", "isotope": "197Au", "quadrupole_coupling_size_MHz": 269, "highest_NQR_line_MHz": 134}}}, "ground_state": {"method": "r²SCAN", "program": "dft", "energy_above_hull_meV_per_atom": 66, "magnetic_order": "none"}, "notes_on_the_results": {"notes": ["By Löwdin's projections in the DFT code, Au's d orbitals hold 9.58 electrons, and dxy + dx²−y² − (dxz + dyz)/2 − dz² is −0.01, with z along the axis of Vzz. These counts move charge from anions to cations, so they compare only between sites with like neighbours, and to about 0.03 electron. A positive imbalance makes Vzz more positive, but uneven p orbitals, which aren't counted, often outweigh it.", "The gradient at Au is less sure than the known error says. Those of linear gold(I) were 11 to 38% too small, and those of square-planar gold(III) up to 1.9 mm/s off, most of all where the measured one is near zero.", "At Sc and Mg, a coarser mesh of k-points may change the gradient by up to a quarter, or by 0.04 × 10²¹ V/m² where it is small.", "Where the asymmetry is near 1, Vzz's sign and axis say little."]}, "run_times": {"this_property": ["r²SCAN single point with electric field gradients (4 atoms, 12,138 k-points): 58 s on 4 vCPUs (Intel Xeon).", "r²SCAN single point with electric field gradients on a coarser k-mesh as a check (4 atoms, 4,608 k-points): 30 s on 4 vCPUs (Intel Xeon).", "r²SCAN single point (4 atoms, 2,548 k-points): 26 s on 4 vCPUs (Intel Xeon).", "Together these used 7.6 vCPU-minutes."]}}